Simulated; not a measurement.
{"title": "Selective deposition: a molecule's loss from a full layer of Hacac [acetylacetone (enol)] on bare Cu(111), by H₂ [hydrogen]", "notation": "A star marks what is bound to the surface. Where an atom or a bond is called the face's, it may be the layer's.", "scope": "Only a few sorts of loss were searched, and “the by-product” is whatever leaves the layer. The co-reactant has to react within the layer. Any that splits elsewhere on the metal and diffuses in is left out. No other isomer of what leaves was searched.", "series": [{"series": "Selective deposition: a molecule's loss from a layer of Hacac [acetylacetone (enol)] on each surface, by H₂ [hydrogen]", "what_changes": "the surface"}, {"series": "Selective deposition: a molecule's loss from a layer of each inhibitor on bare Cu(111), by H₂ [hydrogen]", "what_changes": "the inhibitor"}, {"series": "Selective deposition: a molecule's loss from a layer of Hacac [acetylacetone (enol)] on bare Cu(111), by each co-reactant", "what_changes": "the co-reactant"}], "method": {"slab": "The slab was cut from the bulk crystal, with 4 atomic layers. The lowest 2 are held at the bulk's places. Its pattern was then repeated in a wider cell. It carries a layer of C₅H₇O₂ from Hacac, held by O–Cu bonds (Hacac → C₅H₇O₂* + ½ H₂), with 4 in the cell, or 2.7 per nm². Learned potentials proposed that packing, and it's full by our own criterion. For each sort of loss up to three molecules were tried, from the half that the potential finds better held (or the nearest pairs, for a disulfide), and the easiest is given. A weaker one may go sooner, and the last ones later. For this record DFT relaxed all but the 54 held atoms of the slab's 164 (Cu₁₀₈C₂₀H₂₈O₈), in a periodic cell of 13.08 by 13.08 Å at 120° (1.48 nm²) that is 27.5 Å high.", "dft": "Plane-wave PAW DFT, with a cutoff of 540 eV (around which the plane waves fade out), a 2×2 mesh of k-points shifted from Γ by 0.5 and 0.5 of a step, Gaussian smearing of 0.2 eV and a dipole correction. Each gas is one molecule in a box, at the same cutoff. Structures were converged on r²SCAN+rVV10's own forces, to 0.03 eV/Å unless a doubt says otherwise, by our optimiser, in which a learned potential only chooses the next point. Each energy is then a single point with a search for lower electronic states, magnetic ones included. The values in optB88-vdW, rev-vdW-DF2 and RPBE are such single points on r²SCAN+rVV10's structures, and not those methods' own minima or saddles. RPBE has no dispersion term, so can put a state that dispersion binds, as it does a large adsorbed molecule, far too high.", "search_for_poses": "The bound state is the lowest unreacted one that the searches for reactions met, so only places near the reacting sites were tried.", "search_for_reactions": "The sorts of reaction were chosen by rule, from the molecule's groups and the face's sites. Each was searched with the potential PET-MAD (PET-MAD-S 1.6, learned from r²SCAN without spin), with D3(BJ) added, from many docked starts at a few sites of each kind, by climbing from half-made bonds and by driving them. DFT followed the likeliest paths of the likeliest sorts, going by their tops and by how firmly their products are held. A product is its own path's, and a lower one may lie at another site. A saddle has a negative curvature in DFT, and was followed down on both sides. No barrier was searched for between the gas, the bound state and a path's own start. A lower path, or another reaction altogether, may exist.", "warnings": "The optimiser's points go through the program's interface for dynamics, which can warn of a trajectory's energy whenever the search jumps to an unrelated structure. A real change of electronic state at a given structure shows against its single point, and is then listed as a doubt.", "states": "All of these are r²SCAN+rVV10's, unless a key names another method. An atom's number is its place in the cell, and a bonded neighbour is any atom within about 1.3 times the sum of the covalent radii, which at a saddle can be a mere contact. Energies count from the surface before the step, with any arriving gas far away. An imaginary wavenumber is from DFT's curvature along a direction that the optimiser's model gave, so its size is a lower limit. Where a molecule has no bound empty level, its LUMO is a state of its box. The dipole is the whole cell's, and is positive where its positive end is on top. Lists of vibrations hold the other atoms still, and so can give a smaller imaginary one. Positions are those of the molecule and the atoms that hold it, with the vacuum along +z."}, "known_errors": ["This method's transition states missed our check against measurements: r²SCAN+rVV10 put 18 of 19, mostly of small molecules on silicon and metals, lower against the gas than experiments do, and was off by 0.38 eV on average (76% of their mean size, or 3.7 decades in a rate at 250 °C), and rev-vdW-DF2 by 0.30 eV (59%). A second check judged r²SCAN+rVV10's mean errors by pass marks that we fixed beforehand. Its measurements are mostly of small molecules, and its desorptions mostly of weakly bound ones, near 200 K. The 55 free-energy barriers to desorption from metals were 22% off, mostly too high, which passes, but is no better than guessing one value for all (rev-vdW-DF2 was 30% off, mostly too low, and misses). Without Au and Ag r²SCAN+rVV10's error is 32%, which would miss. The 31 on bare oxides and graphite were 18% off, which passes (rev-vdW-DF2 was 29% off, and misses). The 20 prefactors of desorption were 1.5 decades off, mostly too high, which only just passes, but is no better than guessing one value for all. The 16 free-energy barriers to a first reaction on metals were 26% off, mostly too low, which misses (rev-vdW-DF2 was 26% off, mostly too low, and misses). The 14 free-energy barriers to a layer's decomposition on metals were 51% off, mostly too high, which misses, and is no better than guessing one value for all (rev-vdW-DF2 was 50% off, and misses). The worst was four times too high, in a perfect layer that left its fragments no free site, and 3 more layers gave no value. The 10 chances that a precursor reacts at a collision were 4.2 decades off, too high in 8, which misses, and is no better than guessing one value for all (rev-vdW-DF2 was 4.0 decades off, too high in 8, and misses). About half of those references are our estimates from the dose that saturates a face, whereas the calculation is for its best site. The 12 chances that H₂ or CH₄ reacts at a collision with a metal were 1.6 decades off, too high in 12, which passes (rev-vdW-DF2 was 1.0 decades off, too high in 10, and passes). The 43 full layers' densities were 27% off, which misses. On metals the outcome was right for 42 of 43 molecules that react on heating, and 18 of 27 that leave whole, which misses. Another 5 of its slowest cases hadn't ended. No rate was checked for a precursor of Mo, Ru or Hf, on a native oxide, or for any precursor on a layer.", "Outside the rates, energies are electronic ones, extrapolated to no smearing, with no zero-point, thermal or entropy terms and no spin–orbit coupling. They hold for this slab and coverage, and the slab's size wasn't varied for this case.", "The layer is one small, perfect patch, and its neighbours' rearranging adds noise to every energy. A molecule beside a gap, a step or an earlier loss may go much sooner. One that has made further bonds to the face or to its neighbours, which this layer leaves out, may go much later.", "These are calculated steps on ideal slabs, and no forecast of whether or where a film grows, even where the methods agree. A rule that we built on such steps called 22 of 50 published cases of selective deposition rightly (44%), where always saying “no selectivity” gets 25."], "reactions": [{"sort": "the group's replacement by the co-reactant", "equation": "C₅H₇O₂* + H₂ → Hacac + H*", "reacting_bonds": {"where_the_path's_search_began": "at a Cu atom bonded to nine Cu, for the first molecule that was tried", "bonds_to_form": ["H166–O129"], "bonds_to_break": ["H165–H166"], "pairs_that_the_search_drew_together": ["H165–Cu86"], "bonds_free_to_break_or_stay": ["O125–Cu83", "O125–Cu98", "O129–Cu83", "O129–Cu84"]}, "outcome": "One saddle was found on the path.", "values": [{"quantity": "energy of the highest saddle, from the reactants apart", "eV": {"r²SCAN+rVV10": 0.47, "optB88-vdW": 0.58, "rev-vdW-DF2": 0.52, "RPBE": 0.67}, "agreement": "The slab's 3 methods with dispersion agree on the sign, and span 0.11 eV, or 23% of r²SCAN+rVV10's value. RPBE, without dispersion, has the same sign as r²SCAN+rVV10."}, {"quantity": "largest rise to a saddle on the path itself", "definition": "The energy of the saddle less that of the adsorbed complex. The path itself starts 0.20 eV above the latter, and no barrier between those two was calculated.", "eV": {"r²SCAN+rVV10": 0.45, "optB88-vdW": 0.55, "rev-vdW-DF2": 0.46, "RPBE": 0.25}, "agreement": "The slab's 3 methods with dispersion span 0.10 eV, or 22% of r²SCAN+rVV10's value."}, {"quantity": "reaction energy with all the products on the surface, from the reactants apart", "eV": {"r²SCAN+rVV10": -0.01, "optB88-vdW": 0.11, "rev-vdW-DF2": 0.03, "RPBE": 0.01}, "agreement": "The slab's 3 methods with dispersion lie on both sides of zero, and span 0.12 eV."}, {"quantity": "reaction energy with the by-product in the gas, from the reactants apart", "eV": {"r²SCAN+rVV10": 0.6, "optB88-vdW": 0.67, "rev-vdW-DF2": 0.32, "RPBE": -1.29}, "agreement": "The slab's 3 methods with dispersion agree on the sign, and span 0.35 eV, or 58% of r²SCAN+rVV10's value. RPBE, without dispersion, has the opposite sign to r²SCAN+rVV10."}, {"quantity": "desorption energy of the by-product, which includes the surface's relaxation afterwards, with no barrier searched for", "eV": {"r²SCAN+rVV10": 0.6, "optB88-vdW": 0.56, "rev-vdW-DF2": 0.3, "RPBE": -1.3}, "agreement": "The slab's 3 methods with dispersion agree on the sign, and span 0.30 eV, or 50% of r²SCAN+rVV10's value. RPBE, without dispersion, has the opposite sign to r²SCAN+rVV10."}], "states": [{"state": "the path's start", "is": "a minimum", "energy_eV": 0.23, "lengths_Å": {"H166–O129": 2.08, "H165–H166": 0.77, "H165–Cu86": 3.47, "O125–Cu83": 3.29, "O125–Cu98": 1.99, "O129–Cu83": 2.02, "O129–Cu84": 3.13}, "other_bonds_since_the_reactants": "Cu105–O153 formed, and Cu104–O157 parted"}, {"state": "the saddle", "is": "a saddle", "energy_eV": 0.47, "lengths_Å": {"H166–O129": 1.26, "H165–H166": 0.99, "H165–Cu86": 3.3, "O125–Cu83": 3.1, "O125–Cu98": 2.02, "O129–Cu83": 2.23, "O129–Cu84": 3.02}, "angles_deg": {"H165–H166–O129": 177, "Cu83–O129–H166": 87, "Cu84–O129–H166": 32}, "imaginary_wavenumber_per_cm": 923, "bonded_neighbours_Å": {"Cu83": "O129 2.23, 9 Cu at 2.49 to 2.60", "Cu84": "H165 1.64, 9 Cu at 2.50 to 2.55", "Cu86": "9 Cu at 2.44 to 2.53", "Cu98": "O125 2.02, 9 Cu at 2.48 to 2.58", "O125": "C124 1.26, Cu98 2.02", "O129": "C127 1.30, Cu83 2.23", "H165": "H166 0.99, Cu84 1.64", "H166": "H165 0.99"}, "bader_charges_e": {"Cu83": 0.15, "Cu84": 0.08, "Cu86": -0.03, "Cu98": 0.2, "O125": -1.22, "O129": -1.18, "H165": -0.34, "H166": 0.4}, "work_function_eV": 3.02, "dipole_e_Å": 1.59, "other_bonds_since_the_reactants": "Cu105–O153 formed, and Cu104–O157 parted"}, {"state": "the path's end", "is": "a minimum", "energy_eV": -0.01, "lengths_Å": {"H166–O129": 0.98, "H165–H166": 1.94, "H165–Cu86": 3.89, "O125–Cu83": 3.21, "O125–Cu98": 2.09, "O129–Cu83": 2.65, "O129–Cu84": 3.35}, "bonded_neighbours_Å": {"Cu83": "9 Cu at 2.45 to 2.57", "Cu84": "H165 1.72, 9 Cu at 2.47 to 2.55", "Cu86": "9 Cu at 2.46 to 2.51", "Cu98": "O125 2.09, 9 Cu at 2.48 to 2.58", "O125": "C124 1.25, Cu98 2.09", "O129": "H166 0.98, C127 1.33", "H165": "Cu82 1.72, Cu84 1.72, Cu104 1.80", "H166": "O129 0.98"}, "bader_charges_e": {"Cu83": 0.04, "Cu84": 0.04, "Cu86": -0.05, "Cu98": 0.18, "O125": -1.21, "O129": -1.18, "H165": -0.35, "H166": 0.59}, "work_function_eV": 2.93, "dipole_e_Å": 1.66, "other_bonds_since_the_reactants": "Cu82–H165, Cu84–H165, Cu104–H165 and Cu105–O153 formed, and Cu104–O157 parted"}, {"state": "the surface after the step", "is": "a minimum", "lengths_Å": {"H165–Cu86": 3.9}, "bonded_neighbours_Å": {"Cu83": "9 Cu at 2.46 to 2.56", "Cu84": "H165 1.71, 9 Cu at 2.46 to 2.56", "Cu86": "9 Cu at 2.46 to 2.52", "Cu98": "9 Cu at 2.45 to 2.56", "H165": "Cu82 1.71, Cu84 1.71, Cu104 1.75"}, "bader_charges_e": {"Cu83": -0.04, "Cu84": 0.07, "Cu86": -0.04, "Cu98": -0.04, "H165": -0.31}, "work_function_eV": 3.27, "dipole_e_Å": 1.39, "other_bonds_since_the_reactants": "Cu82–H165, Cu84–H165, Cu104–H165 and Cu105–O153 formed, and Cu104–O157 parted"}, {"state": "the leaving gas", "is": "a molecule of C₅H₈O₂", "lengths_Å": {"H166–O129": 1.04}, "bonded_neighbours_Å": {"O125": "C124 1.25", "O129": "H166 1.04, C127 1.31", "H166": "O129 1.04"}, "bader_charges_e": {"O125": -1.2, "O129": -1.2, "H166": 0.65}, "homo_lumo_gap_eV": {"r²SCAN+rVV10": 4.02}}], "vibrations_at_its_top": {"method": "r²SCAN+rVV10, harmonic, with imaginary wavenumbers written as negative", "moving_atoms": "C5H9O2", "zero_point_energy_less_the_reactants_eV": 0.07, "wavenumbers_per_cm": [3174, 3129, 3125, 3062, 3060, 2977, 2946, 1629, 1576, 1536, 1523, 1467, 1454, 1451, 1427, 1390, 1374, 1353, 1297, 1240, 1193, 1036, 1032, 1017, 1005, 947, 922, 919, 795, 658, 620, 534, 508, 409, 366, 320, 250, 202, 200, 167, 136, 117, 106, 86, 80, 59, 51, -931]}, "positions_Å": {"the saddle": "Cu83 -1.45 2.45 12.18; Cu84 0.74 3.75 12.19; Cu86 0.73 1.22 12.09; Cu98 -3.65 1.19 12.22; C123 -3.73 -0.66 15.40; C124 -2.98 0.59 15.03; O125 -3.53 1.40 14.23; C126 -1.68 0.76 15.55; C127 -0.80 1.77 15.22; C128 0.58 1.79 15.80; O129 -1.08 2.71 14.37; H130 -3.42 -1.47 14.72; H131 -4.80 -0.51 15.24; H132 -3.53 -0.98 16.42; H133 -1.33 0.01 16.26; H134 1.31 1.58 15.01; H135 0.81 2.79 16.19; H136 0.70 1.05 16.59; H165 0.65 4.04 13.80; H166 -0.09 3.43 14.06", "the surface after the step": "Cu82 -1.40 5.00 12.19; Cu83 -1.45 2.44 12.11; Cu84 0.71 3.73 12.17; Cu86 0.71 1.25 12.13; Cu98 -3.63 1.20 12.12; Cu104 0.70 6.26 12.19; H165 0.02 4.95 13.15"}}], "rates": {"about": "Rates are by transition-state theory, from each named method's energies on r²SCAN+rVV10's structures, with a value for each temperature. The spread is the range of the methods' logarithms. rev-vdW-DF2 and optB88-vdW are close kin, so their agreement shows little. Gases are ideal, with their translation, rigid rotation, symmetry number and spin. Calculated vibrations are r²SCAN+rVV10's harmonic ones, of the whole molecule and of the surface's light atoms that it engages. A small imaginary one counts as real, and any under 50 cm⁻¹ is raised to that. Every site is taken to cover 0.2 nm², to match the calculated one, to ignore its neighbours and to trap each molecule that strikes it while it's empty. Desorption follows from that by detailed balance. “At once” marks a constant over kT/h, about 10¹³ s⁻¹, where this theory fails and no spread is given. A reaction's rate is how fast an unreacted site is converted for good, if that were its only reaction. A layer's group that leaves as a molecule counts as lost only once it's in the gas. The rate includes the wait for a molecule, so it can't exceed the collisions, and methods that all reach that limit may still differ on the barrier. Tunnelling, other conformers and a weakly bound molecule's free gliding are left out, so the spread isn't the whole error. These are single steps on an ideal face, and not rates of growth.", "celsius": [150, 250, 350, 450], "gas_pressure_Pa": 10, "log10_collisions_with_a_site_per_second": [5.3, 5.2, 5.2, 5.1], "reactions": [{"equation": "C₅H₇O₂* + H₂ → Hacac + H*", "vibrations": "calculated", "log10_reverse_rate_constant_per_second": {"r²SCAN+rVV10": [8.3, 9.2, 9.8, 10.2], "rev-vdW-DF2": [8.2, 9.1, 9.7, 10.1], "optB88-vdW": [8.4, 9.3, 9.8, 10.2], "spread": [0.2, 0.2, 0.1, 0.1]}, "desorption_of_its_by_product": {"log10_prefactor_per_second_at_250_C": 17.0, "arrhenius_activation_energy_eV_at_250_C": {"r²SCAN+rVV10": 0.51, "optB88-vdW": 0.47}, "log10_rate_constant_per_second": {"r²SCAN+rVV10": [10.9, 12.1, 12.9, "at once"], "rev-vdW-DF2": ["at once", "at once", "at once", "at once"], "optB88-vdW": [11.5, 12.5, "at once", "at once"]}}, "log10_chance_that_a_colliding_molecule_reacts_before_it_leaves": {"r²SCAN+rVV10": [-8.4, -7.2, -6.5, -5.9], "rev-vdW-DF2": [-8.9, -7.7, -6.8, -6.2], "optB88-vdW": [-9.7, -8.3, -7.3, -6.6], "spread": [1.3, 1.1, 0.8, 0.7]}, "log10_rate_per_site_per_second": {"r²SCAN+rVV10": [-3.1, -2.0, -1.3, -0.7], "rev-vdW-DF2": [-3.7, -2.5, -1.7, -1.1], "optB88-vdW": [-4.4, -3.1, -2.2, -1.5], "spread": [1.3, 1.1, 0.9, 0.8]}}]}, "notes_on_the_results": {"doubts": ["No bound state of the whole molecule was found."]}, "run_times": ["r²SCAN+rVV10 relaxation, with the learned potential PET-MAD choosing the steps, 7 runs (151 to 166 atoms): 185 to 1,467 s each on 16 vCPUs (AMD EPYC).", "r²SCAN+rVV10 single point, with a search for lower electronic states, 10 runs (151 to 166 atoms): 1,011 to 1,766 s each on 16 vCPUs (AMD EPYC, Intel Xeon).", "r²SCAN+rVV10 relaxation of a molecule in the DFT code, with the learned potential PET-MAD choosing the steps, 2 runs (2 to 15 atoms): 13 to 25 s each on 8 vCPUs (AMD EPYC).", "r²SCAN+rVV10 single point of a molecule in the DFT code, with a search for lower electronic states, 2 runs (2 to 15 atoms): 18 to 26 s each on 8 vCPUs (AMD EPYC).", "search for the step's paths with the learned potential PET-MAD and D3(BJ) (166 atoms): 9,234 s on 32 vCPUs (AMD EPYC).", "r²SCAN+rVV10 search for saddles and their ends in the DFT code, with the learned potential PET-MAD choosing the steps (166 atoms): 8,755 s on 16 vCPUs (Intel Xeon).", "anneals by molecular dynamics, and relaxations with a learned potential, and not DFT (151 atoms): 55 s on one shared H100.", "rev-vdW-DF2 single point of a molecule in the DFT code, with a search for lower electronic states, 2 runs (2 to 15 atoms): 10 to 21 s each on 8 vCPUs (AMD EPYC).", "optB88-vdW single point of a molecule in the DFT code, with a search for lower electronic states, 2 runs (2 to 15 atoms): 10 to 21 s each on 8 vCPUs (AMD EPYC).", "RPBE single point of a molecule in the DFT code, with a search for lower electronic states, 2 runs (2 to 15 atoms): 6 to 11 s each on 8 vCPUs (AMD EPYC).", "rev-vdW-DF2 single point, with a search for lower electronic states (164 atoms): 596 s on 16 vCPUs (AMD EPYC).", "optB88-vdW single point, with a search for lower electronic states (164 atoms): 548 s on 16 vCPUs (AMD EPYC).", "RPBE single point, with a search for lower electronic states (164 atoms): 520 s on 16 vCPUs (AMD EPYC).", "rev-vdW-DF2 single points on 4 structures in the DFT code, with a search for lower electronic states (166 atoms): 2,036 s on 16 vCPUs (AMD EPYC).", "optB88-vdW single points on 4 structures in the DFT code, with a search for lower electronic states (166 atoms): 2,686 s on 16 vCPUs (AMD EPYC).", "RPBE single points on 4 structures in the DFT code, with a search for lower electronic states (166 atoms): 2,060 s on 16 vCPUs (AMD EPYC).", "r²SCAN+rVV10 force constants by finite differences in the DFT code, 6 runs (151 to 166 atoms): 401 to 9,214 s each on 16 vCPUs (AMD EPYC, Intel Xeon).", "r²SCAN+rVV10 force constants by finite differences in the DFT code, 2 runs (2 to 15 atoms): 25 to 1,362 s each on 8 vCPUs (AMD EPYC, Intel Xeon)."]}